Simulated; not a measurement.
{"formula": "ZrTi2Au", "space_group": "Ama2", "property": "Bader charges", "method": {"name": "r²SCAN, with Bader's analysis of the density", "program": "our DFT code", "known_error": "In our tests on over 100 crystals, our DFT code's and VASP's mean charges of an element differed by 0.01 e in the median, and by about 0.3 e at most, in perchlorates, where our DFT code's match a calculation with all the electrons."}, "notes": ["A Bader charge is not an oxidation state: in a salt it's usually smaller, and in an alloy it also counts how the atoms share the space.", "Our own script averages the atoms' charges, and gives any maximum of the density on a bond between two like atoms of a non-metal or metalloid to those atoms.", "Electrons between the atoms, as in an electride, count as an atom's unless the density has a maximum there.", "The values leave out spin–orbit coupling."], "caution": "The crystal's structure or ground state is in some doubt; see the notes after the results.", "values": {"mean_charges_e": {"Zr": 0.79, "Ti": 0.84, "Au": -2.46}, "mean_basin_volumes_Å3": {"Zr": 17.0, "Ti": 13.3, "Au": 28.6}}, "structure": {"cell": {"a": 5.285, "b": 7.41, "c": 7.379}, "sites": [["Zr", "4b", 0.25, 0.1309, 0], ["Ti", "4a", 0, 0, 0.3826], ["Ti", "4b", 0.25, 0.3793, 0.2473], ["Au", "4b", 0.25, 0.2494, 0.6248]], "relaxed_in": "r²SCAN", "starting_structure": "a calculated one from the Open Quantum Materials Database"}, "ground_state": {"method": "r²SCAN", "program": "our DFT code", "energy_above_hull_meV_per_atom": 32, "magnetic_order": "antiferromagnetic"}, "notes_on_the_results": {"notes": ["The remaining notes are on the crystal's structure and ground state.", "DFT often gives a metal weak moments that the real one lacks, so this one's may not be real."]}, "run_times": {"this_property": ["Our DFT code, r²SCAN single point with Bader charges, 2 runs (16 atoms, 300 k-points, spin-polarised): 67 s to 3.4 min each on 16 vCPUs (AMD EPYC)."]}}